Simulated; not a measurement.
{"formula": "Cu3V4O12", "space_group": "Im-3", "property": "electric field gradients and quadrupole couplings", "method": {"name": "r²SCAN+U (U = 3 eV on Cu and 1 eV on V)", "program": "dft", "known_error": "In our tests on 74 crystals, none a known magnet or with a U, 83 quadrupole couplings lay typically 10% from the measured ones, but small ones can be far off, and in four salts with nearly degenerate d orbitals Fe's Mössbauer splittings were mostly 1.6 to 3 times too large."}, "notes": ["The gradients are for atoms at rest. Vzz is the tensor's principal value of largest size. A coupling is the size of eQVzz/h, for the isotope's tabulated quadrupole moment Q (Stone, IAEA, INDC(NDS)-0833, 2021).", "The gradients are those of the magnetic state, whose order, uneven filling of the orbitals or slight distortion can give a site a gradient or an asymmetry that the structure's symmetry forbids. Where it makes a site's atoms differ, the largest is given. An NQR line leaves out the hyperfine field of that order, which would split it.", "The remaining notes are on the crystal's structure and ground state.", "r²SCAN+U can choose the wrong magnetic order, or give one to a crystal that really has none."], "caution": "Some of these results are doubtful; see the notes after them.", "structure": {"cell": {"a": 7.189}, "sites": [["Cu", "6b", 0, 0.5, 0.5], ["V", "8c", 0.25, 0.25, 0.25], ["O", "24g", 0, 0.189, 0.3046]], "relaxed_in": "r²SCAN+U (U = 3 eV on Cu and 1 eV on V)", "starting_structure": "a calculated one from the Materials Project"}, "values": {"sites": {"Cu": {"Vzz_1e21_V_per_m2": -9.37, "asymmetry": 0.02, "Vzz_axis": "along ⟨100⟩", "isotope": "63Cu", "quadrupole_coupling_size_MHz": 49.9, "highest_NQR_line_MHz": 24.9}, "V": {"Vzz_1e21_V_per_m2": 1.35, "asymmetry": 0.0, "isotope": "51V", "quadrupole_coupling_size_MHz": 1.7, "highest_NQR_line_MHz": 0.364}, "O": {"Vzz_1e21_V_per_m2": -3.64, "asymmetry": 0.13, "isotope": "17O", "quadrupole_coupling_size_MHz": 2.25, "highest_NQR_line_MHz": 0.673}}}, "ground_state": {"method": "r²SCAN+U", "program": "dft", "energy_above_hull_meV_per_atom": 67, "magnetic_order": "ferrimagnetic"}, "notes_on_the_results": {"notes": ["Among the atoms of Cu, Vzz lies along 3 different directions.", "By Löwdin's projections, Cu's d orbitals hold 9.35 electrons, and dxy + dx²−y² − (dxz + dyz)/2 − dz² is −0.56, with z along the axis of Vzz. These counts move charge from anions to cations, so they compare only between sites with like neighbours, and to about 0.03 electron. A positive imbalance makes Vzz more positive, but uneven p orbitals, which aren't counted, often outweigh it.", "At V and O, a coarser mesh of k-points may change the gradient by up to a quarter, or by 0.04 × 10²¹ V/m² where it is small.", "The remaining notes are on the crystal's structure and ground state.", "The electrons with a U may settle in several states, and this is the lowest that a search found in this cell.", "The crystal comes out as a metal with its U, which suits insulators: a U favours moments, and an order of charges or orbitals that would open a gap can be missed."]}, "run_times": {"this_property": ["r²SCAN+U single point with electric field gradients, 2 runs (19 atoms, spin-polarised): 23 s (8×8×8 k-mesh) and 35 s (10×10×10 k-mesh) on 16 vCPUs (AMD EPYC).", "r²SCAN+U single point (19 atoms, 8×8×8 k-mesh, spin-polarised): 28 s on 16 vCPUs (AMD EPYC).", "Together these used 23 vCPU-minutes."]}}